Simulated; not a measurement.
{"formula": "Ca5Cu6O12", "space_group": "P2/c", "property": "surface energy and band edges", "of": {"face": "(1 2 0)", "termination": "5 O, with 2 O at 0.30 Å beneath it as cut"}, "method": {"name": "r²SCAN on a slab", "program": "dft", "known_error": "We haven't tested such a face's values against measurement."}, "notes": ["Those differ slightly, which adds to the error of any difference between the runs, and can by itself fail a check.", "The slab was started in the crystal's magnetic order, and no other was tried at the face.", "The surface stress is rough: in our test on one face of a metal, it went from 0.8 to 1.9 N/m with the mesh and the thickness.", "The moments are sizes, for each element's outermost atoms, however deep those lie. Each is within a sphere whose radius is about 0.4 of its atom's shortest bond, so a change in that bond at the face changes the value by that alone.", "The cut breaks 15.5 Ca–O (2.30 to 2.76 Å) bonds per nm², for the two new faces together.", "The slab's atoms weren't shaken in DFT, so any distortion that orders the orbitals at the face may have been missed. In our tests with a U on six faces whose ions have a choice of orbitals, shaking lowered two surface energies, by 12 and 23%.", "The slab is bare and stoichiometric. A learned potential (PET-OMat) chose its cut and starting positions, from which r²SCAN relaxed it, with its middle held. A reconstruction may have been missed.", "The remaining notes are on the crystal's structure and ground state.", "r²SCAN can choose the wrong magnetic order, or give one to a crystal that really has none."], "caution": "Some of these results are doubtful; see the notes after them.", "structure": {"cell": {"a": 5.434, "b": 6.354, "c": 16.799, "beta": 104.76}, "sites": [["Ca", "2e", 0, 0.26, 0.25], ["Ca", "4g", 0.005, 0.2505, 0.452], ["Ca", "4g", 0.0126, 0.2443, 0.8545], ["Cu", "2b", 0.5, 0.5, 0], ["Cu", "2f", 0.5, 0.018, 0.25], ["Cu", "4g", 0.4929, 0.0126, 0.082], ["Cu", "4g", 0.494, 0.4828, 0.6655], ["O", "4g", 0.2485, 0.4407, 0.5649], ["O", "4g", 0.2513, 0.0613, 0.9771], ["O", "4g", 0.2524, 0.0496, 0.1527], ["O", "4g", 0.2637, 0.4568, 0.3929], ["O", "4g", 0.264, 0.4693, 0.7323], ["O", "4g", 0.2704, 0.0038, 0.8117]], "relaxed_in": "r²SCAN", "starting_structure": "a calculated one from the Materials Project", "slab": {"atoms": 184, "thickness_A": 10.9, "surface_cell": {"a": 12.59, "b": 16.8, "gamma": 77.3}}}, "values": {"surface_energy_J_per_m2": 0.83, "ionisation_energy_eV": null, "electron_affinity_eV": null, "work_function_eV": 4.24, "tensile_surface_stress_averaged_over_directions_N_per_m": 0.4, "outer_atoms_move_out_from_slab_middle_A": {"O": {"least": -0.29, "greatest": -0.16}}, "moment_within_spheres_of_topmost_atoms_μB": {"Cu": {"least": 0.04, "greatest": 0.63}}, "their_moment_within_spheres_in_the_crystal_μB": {"Cu": {"least": 0.06, "greatest": 0.61}}}, "ground_state": {"method": "r²SCAN", "program": "dft", "energy_above_hull_meV_per_atom": 14, "magnetic_order": "antiferromagnetic"}, "notes_on_the_results": {"notes": ["The slab has no gap. That may be because its faces have states of their own, but also because its d or f electrons have filled other orbitals than in the crystal, so all its values are doubtful.", "A thicker slab gave no result, so no band edges are given, and its other values are from one thin slab alone. A run needed more time or memory than it was given.", "The remaining notes are on the crystal's structure and ground state.", "Without a U, the gap in r²SCAN of a compound with moments on an open d shell can be several times too narrow."]}, "run_times": {"this_property": ["The learned potential PET-OMat, first guess at the structure, which DFT may not use (92 atoms): 10 s on 4 vCPUs (Intel Xeon).", "The learned potential PET-OMat, screening and relaxations of candidate slabs, 5 runs: from 10 s (at most 96 atoms) to 9.2 min (at most 194 atoms, 6 faces) on 16 vCPUs, summing to 20 min.", "r²SCAN relaxation in a fixed cell, 4 runs (spin-polarised, cell with vacuum): from 6.3 min (92 atoms, 12 k-points, 6 steps) to 14 min (184 atoms, 4 k-points, 7 steps) on 16 vCPUs (AMD EPYC), summing to 42 min.", "r²SCAN relaxation in a fixed cell, 5 runs (spin-polarised, cell with vacuum): from 11 min (276 atoms, 6 k-points, 6 steps) to 80 min (276 atoms, 9 k-points, 8 steps) on 32 vCPUs, summing to 2.1 h.", "r²SCAN single point, 4 runs (spin-polarised, cell with vacuum): from 13 min (184 atoms, 15 k-points) to 65 min (184 atoms, 45 k-points) on 32 vCPUs, summing to 2.1 h.", "r²SCAN single point, 12 runs (spin-polarised): from 76 s (92 atoms, 6 k-points, cell with vacuum) to 18 min (184 atoms, 15 k-points, cell with vacuum) on 16 vCPUs (AMD EPYC), summing to 1.7 h.", "r²SCAN single point, out of memory, 2 runs (276 atoms, 20 k-points, spin-polarised, cell with vacuum): 23 to 39 s each on 16 vCPUs (AMD EPYC).", "r²SCAN single point with band energies, 5 runs (spin-polarised): from 38 s (92 atoms, 4 k-points, bands at 1 k-point) to 63 min (184 atoms, 15 k-points, bands at 17 k-points, cell with vacuum) on 16 vCPUs, summing to 2.1 h.", "HSE06 single point with band energies, 2 runs (92 atoms, 4 k-points, spin-polarised): 4.2 min (bands at 1 k-point) and 9.1 min (bands at 5 k-points) on 32 vCPUs (Intel Xeon).", "PBEsol+U single point, 2 runs (92 atoms, 4 k-points, spin-polarised): 20 to 27 s each on 16 vCPUs (AMD EPYC).", "PBEsol+U search for the lowest filling of the orbitals (92 atoms, 4 k-points, spin-polarised, light settings): 6.8 min on 16 vCPUs (AMD EPYC).", "HSE06 single point with band energies (92 atoms, 4 k-points, bands at 1 k-point, spin-polarised): 30 min on 32 vCPUs (Intel Xeon).", "HSE06 single point, unfinished, 2 runs (92 atoms, 6 k-points, spin-polarised, cell with vacuum): 20 h each on 32 vCPUs (AMD EPYC).", "r²SCAN single point (92 atoms, 15 k-points, spin-polarised, cell with vacuum): 20 min on 16 vCPUs (AMD EPYC).", "HSE06 single point, with its SCF unconverged (92 atoms, 6 k-points, spin-polarised, cell with vacuum): 27 min on 32 vCPUs (AMD EPYC).", "Together these used 1539 vCPU-hours.", "These runs were for 5 cuts of its faces together."]}}